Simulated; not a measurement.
{"step": "CHCHO* → C2H2* + O*", "face": "Mo(321)", "about": "Part of a network of reactions for the thermal atomic layer deposition of Mo on itself. The slab was cut from the crystal at rev-vdW-DF2's lattice (a = 3.149 Å), and is 8.2 Å thick, with its lowest 45% of atoms held. It has narrow (110) terraces, between close-packed steps. In rev-vdW-DF2's tests of this slab with Cl, CO and an adatom, a finer k-mesh than the energies' moved an energy of adsorption by up to 0.02 eV (0.9%), a wider cell (where the site was the same) by 0.010 eV (0.5%), and more held layers by 0.007 eV (0.4%), where the percentages are of those energies' mean size.", "method": "Plane-wave PAW DFT in our DFT code. rev-vdW-DF2 made the structures and vibrations, from starts that learned potentials proposed, and r²SCAN+rVV10, optB88-vdW and RPBE are single points on those structures. optB88-vdW is close kin to rev-vdW-DF2, so their agreement shows little, and RPBE has no dispersion, so it binds large fragments too weakly. A star marks what is adsorbed. Each fragment is alone in its cell on a clean face, where a film that grows is crowded and rough. Energies are electronic, with no zero-point energy unless they say so. The slab is Mo66, with its lowest 30 atoms held, in a cell of 1.11 nm² by 22.5 Å, with a dipole correction. Its k-mesh is 2×2 shifted for structures and 3×3 for energies, which are extrapolated from a Gaussian smearing of 0.2 eV. Each energy had a search for lower electronic states. rev-vdW-DF2's also tested for a magnet, and the other methods have spin only where it found one. Wavenumbers are with the slab held still, so by the reduced mass the stretch of a bond to one of its atoms is too low, by up to about half where that atom is much the lighter. Reactants and products are each at their lowest found, and apart, from runs that aren't among those timed here. Atoms count as bonded within 1.22 times the sum of their covalent radii plus 0.1 Å, and hollows of different stacking aren't told apart.", "search": "The learned potential PET-MAD began 18 scans and 40 guesses with the bonds half made, and refined the lowest, which it also tried at 24 other places. Another learned potential climbed from 32 copies of the lowest tops. DFT tried 3 of the lowest paths, and a lower one may exist. Moves between sites and conformers are taken to be faster than the step. One calculator jumped between all these structures, which is the likely cause of any warning on its trajectory's energy.", "known_errors": ["Against 15 barriers of small molecules on Ru, Rh, Ir and NiAl, derived from measurements (three are those of functionals that match molecular beams, one of them RPBE), the mean absolute error was 0.41 eV (46% of the mean size) in rev-vdW-DF2, 0.50 (55%) in r²SCAN+rVV10, 0.35 (39%) in optB88-vdW and 0.16 (18%) in RPBE. On average rev-vdW-DF2 put the 7 from the gas 0.56 eV (77%) too low, the 5 splittings on the surface 0.29 eV (31%) too low and the 3 recombinations 0.28 eV (22%) too high. In rev-vdW-DF2, 29 differences between them of over 0.2 eV (0.87 on average) were 58% off, and 86% had the right sign. So rev-vdW-DF2 missed our pass mark (0.2 eV and 25%, with differences under 50% off and 85% right in sign). RPBE met it. Trends between faces are barely tested. No measured case had a halogen, a precursor or a large ligand, or was on Mo or a silicide.", "A random 162 steps were searched again on PET-MAD alone, about three times as hard and from another seed. In rev-vdW-DF2 its top was over 0.1 eV lower (about 14% of a typical barrier) in 24, and that much higher in 11. Only 10 of the lower ones were converged saddles that lead to the products, and those were at most 0.5 eV lower.", "As a test of the program alone, VASP made r²SCAN+rVV10 single points on the same structures for 1099 steps of smaller fragments without spin. Its barriers differed from our DFT code's by a mean 0.004 eV (0.6% of their mean size), and by at most 0.03."], "outcome": "The top is a saddle that was converged on DFT's forces, with a negative curvature along its mode. DFT relaxations from its two sides gave the structures before and after it. Those could stop at 0.05 eV/Å, so either may be a shelf and no true minimum.", "top_above_the_reactants_eV": {"rev-vdW-DF2": 0.29, "r²SCAN+rVV10": 0.36, "optB88-vdW": 0.35, "RPBE": 0.45, "range": "0.16 eV, 44% of their mean size (0.07 eV without RPBE)"}, "reaction_energy_eV": {"rev-vdW-DF2": -1.83, "r²SCAN+rVV10": -2.0, "optB88-vdW": -1.78, "RPBE": -1.77, "range": "0.23 eV, 12% of their mean size (0.22 eV without RPBE)", "signs": "agree"}, "rates": {"about": "By transition-state theory, at kT/h over the highest in free energy of the top and the two sides, with no tunnelling, diffusion or count of equivalent paths. Where two fragments meet, a constant is per site, and is to be multiplied by both coverages. The adsorbate's atoms vibrate harmonically on a rigid slab, with imaginary modes and those under 50 cm⁻¹ raised to that, which understates the entropy of what is loosely bound.", "°C": [200, 300, 400], "forward": {"rev-vdW-DF2_zero_point_change_to_the_top_eV": -0.07, "rev-vdW-DF2_prefactor_over_the_top_at_300_°C_per_s": "5.0e+12", "log10_rate_constant_per_s": {"rev-vdW-DF2": [10.3, 10.8, 11.1], "r²SCAN+rVV10": [9.6, 10.2, 10.6], "optB88-vdW": [9.7, 10.3, 10.7], "RPBE": [8.6, 9.4, 9.9], "range": [1.7, 1.4, 1.2], "range_without_RPBE": [0.7, 0.6, 0.5]}}, "backward": {"rev-vdW-DF2_zero_point_change_to_the_top_eV": -0.02, "rev-vdW-DF2_prefactor_over_the_top_at_300_°C_per_s": "9.0e+12", "log10_rate_constant_per_s": {"rev-vdW-DF2": [-9.5, -5.6, -2.8], "r²SCAN+rVV10": [-12.1, -7.7, -4.6], "optB88-vdW": [-9.6, -5.6, -2.8], "RPBE": [-10.6, -6.5, -3.5], "range": [2.6, 2.1, 1.8], "range_without_RPBE": [2.6, 2.1, 1.8]}}}, "in_rev-vdW-DF2": {"apart": {"CHCHO*": "C to 2 Mo (×2); O to 2 Mo", "C2H2*": "C to 3 Mo (×2)", "O*": "O to 3 Mo"}, "along_the_path": {"before": {"eV_against_the_top_on_the_structures_mesh": -0.23, "parting_C3–O5_Å": 1.43, "bonded": "C to 4 Mo; H to 1 Mo; C to 3 Mo; O to 2 Mo"}, "top": {"eV_against_the_top_on_the_structures_mesh": 0.0, "parting_C3–O5_Å": 1.7, "bonded": "C to 3 Mo (×2); O to 2 Mo"}, "after": {"eV_against_the_top_on_the_structures_mesh": -1.89, "parting_C3–O5_Å": 3.26, "bonded": "C to 4 Mo; C to 3 Mo; O to 2 Mo"}}, "at_the_top": {"bonds_to_the_slab_Å": {"C1–Mo(s)": [2.24, 2.26, 2.36], "C3–Mo(s)": [2.23, 2.55, 2.62], "O5–Mo(s)": [1.97, 2.14]}, "own_bonds_Å": {"C1–H2": 1.11, "C1–C3": 1.48, "C3–H4": 1.1, "C3–O5": 1.7}, "bader_charge_e": -1.69, "bader_charges_e": {"C1": -0.64, "H2": 0.03, "C3": -0.18, "H4": 0.04, "O5": -0.94}, "work_function_eV": {"clean": 4.45, "with_it": 4.52}, "d_band_centre_of_the_bonded_atoms_when_clean_eV": -0.19, "largest_move_of_a_slab_atom_Å": 0.16, "wavenumbers_cm-1": "428i 183 217 311 390 486 500 566 615 916 1004 1074 1125 2865 2942", "structure_Å": "C1 0.00 0.00 0.53; H2 0.52 -0.35 1.45; C3 -1.25 0.76 0.75; H4 -1.26 1.55 1.52; O5 -2.31 -0.35 1.48; Mo(s) 0.42 -1.02 -1.44; Mo(s) 1.30 1.38 -0.67; Mo(s) -1.52 -1.75 0.07; Mo(s) -1.66 0.89 -1.44; Mo(s) -3.64 0.14 0.11"}}, "run_times": ["a search for a fragment's poses with the learned potential PET-MAD (71 atoms): 291 s on 16 vCPUs (AMD EPYC).", "a search for a step's saddles with the learned potential PET-MAD (71 atoms): 436 s on 16 vCPUs (Intel Xeon).", "rev-vdW-DF2 search for a saddle and its ends in our DFT code, with the learned potential PET-MAD choosing the steps (71 atoms): 3,022 s on 16 vCPUs (Intel Xeon).", "rev-vdW-DF2 relaxation of a slab in our DFT code (66 atoms): 29 s on 16 vCPUs (AMD EPYC).", "rev-vdW-DF2 single point on a slab in our DFT code, with a search for lower electronic states, 3 runs (66 to 71 atoms): 15 to 633 s each on 16 vCPUs (AMD EPYC, Intel Xeon).", "r²SCAN+rVV10 single point on a slab in our DFT code, with a search for lower electronic states, 2 runs (66 to 71 atoms): 109 to 276 s each on 16 vCPUs (AMD EPYC, Intel Xeon).", "optB88-vdW single point on a slab in our DFT code, with a search for lower electronic states, 2 runs (66 to 71 atoms): 31 to 53 s each on 16 vCPUs (AMD EPYC).", "RPBE single point on a slab in our DFT code, with a search for lower electronic states, 2 runs (66 to 71 atoms): 29 to 173 s each on 16 vCPUs (AMD EPYC, Intel Xeon).", "searches for saddles and their ends with a learned potential, and not DFT (71 atoms): 13 s on one shared H100.", "rev-vdW-DF2 force constants of an adsorbate by finite differences in our DFT code (71 atoms): 853 s on 16 vCPUs (Intel Xeon)."]}